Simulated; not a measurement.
{"formula": "Ca5Ga3", "space_group": "I4/mcm", "property": "surface energy and work function", "of": {"face": "(1 1 0)", "terminations": ["2 Ca, with Ca2Ga2 at 0.80 Å beneath it as cut", "Ga, with Ca4Ga2 at 1.22 Å beneath it as cut"]}, "method": {"name": "r²SCAN on a slab", "program": "dft", "known_error": "In our r²SCAN tests on four faces of Fe and Ni, work functions were 0.25 to 1.0 eV too low, and Fe's mean surface energy matched measurement; other magnets' are untested."}, "notes": ["The slab was started in the crystal's magnetic order, and no other was tried at the face.", "The surface stress is rough: in our test on one face of a metal, it went from 0.8 to 1.9 N/m with the mesh and the thickness.", "The cut breaks 16.8 Ca–Ga (3.17 to 3.31 Å) and 7.2 Ca–Ca (3.61 to 4.00 Å) bonds per nm², for the two new faces together.", "The slab's two sides differ, so its energy and stress are their means, and any pair of numbers is in the order of the terminations.", "The slab is bare and stoichiometric. A learned potential (PET-OMat) chose its cut and starting positions, from which r²SCAN relaxed it, with its middle held. A reconstruction may have been missed, and no other thickness was tried."], "caution": "The crystal's structure or ground state is in some doubt; see the notes after the results.", "values": {"mean_surface_energy_J_per_m2": 0.8, "work_function_eV": [2.86, 3.67], "mean_tensile_surface_stress_averaged_over_directions_N_per_m": 0.0, "outer_atoms_move_out_from_slab_middle_A": [{"Ca": -0.13}, {"Ga": -0.1}]}, "structure": {"cell": {"a": 7.914, "c": 14.886}, "sites": [["Ca", "4c", 0, 0, 0], ["Ca", "16l", 0.1789, 0.6789, 0.1436], ["Ga", "4a", 0, 0, 0.25], ["Ga", "8h", 0.391, 0.891, 0]], "relaxed_in": "r²SCAN", "starting_structure": "a calculated one from the Materials Project", "slab": {"atoms": 32, "thickness_A": 11.2, "surface_cell": {"a": 9.31, "b": 9.31, "gamma": 106.1}}}, "ground_state": {"method": "r²SCAN", "program": "dft", "energy_above_hull_meV_per_atom": 6, "magnetic_order": "ferromagnetic", "kind_of_order_is_decided_in_this_method": false}, "notes_on_the_results": {"notes": ["Another cut of this face gives 0.81 J/m², as the mean of its two sides.", "Another cut of this face gives 0.87 J/m².", "The remaining notes are on the crystal's structure and ground state.", "The magnetic order is undecided, since the lowest states are too close to rank with confidence. DFT often gives a metal weak moments that the real one lacks, so this one's may not be real."]}, "run_times": {"this_property": ["The learned potential PET-OMat, first guess at the structure, which DFT may not use (16 atoms): 9 s on 4 vCPUs (Intel Xeon).", "The learned potential PET-OMat, screening and relaxations of candidate slabs, 3 runs (at most 96 atoms): from 58 s (1 face) to 4.8 min (14 faces) on 16 vCPUs, summing to 7.1 min.", "r²SCAN relaxation in a fixed cell, 8 runs (spin-polarised, cell with vacuum): from 76 s (32 atoms, 25 k-points, 5 steps) to 12 min (64 atoms, 12 k-points, 5 steps) on 16 vCPUs (AMD EPYC), summing to 50 min.", "r²SCAN single point, 13 runs (spin-polarised): from 73 s (16 atoms, 432 k-points) to 15 min (64 atoms, 24 k-points, cell with vacuum) on 16 vCPUs (AMD EPYC), summing to 75 min.", "Together these used 35 vCPU-hours.", "These runs were for 8 cuts of its faces together."]}}